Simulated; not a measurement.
{"step": "Mo((CH3)3CN)2(N(CH3)2)2* → Mo(CH3C(CH2)(CH3)N)((CH3)3CN)(N(CH3)2)2* + H*", "covered_by": "N(CH3)2*, 3 in the cell, or 1.7 a nm²", "face": "Mo(110)", "about": "Part of a network of reactions for the thermal atomic layer deposition of Mo on itself. The slab was cut from the crystal at rev-vdW-DF2's lattice (a = 3.149 Å), and is 6.7 Å thick, with its lowest 50% of atoms held. In rev-vdW-DF2's tests of this slab with Cl, CO and an adatom, a finer k-mesh than the energies' moved an energy of adsorption by up to 0.03 eV (1.5%), a wider cell (where the site was the same) by 0.02 eV (0.8%), and more held layers by 0.02 eV (0.9%), where the percentages are of those energies' mean size. ", "method": "Plane-wave PAW DFT in our DFT code. rev-vdW-DF2 made the structures and vibrations, from starts that learned potentials proposed, and r²SCAN+rVV10, optB88-vdW and RPBE are single points on those structures. optB88-vdW is close kin to rev-vdW-DF2, so their agreement shows little. RPBE has no dispersion, so it binds large fragments too weakly, to the slab and to each other. A star marks what is adsorbed. Energies are electronic, with no zero-point energy unless they say so. PET-MAD ran with D3 dispersion. The slab is Mo100, with its lowest 50 atoms held, in a cell of 1.75 nm² by 25 Å, with a dipole correction. Its k-mesh is 2×2 shifted for structures and 3×3 for energies, which are extrapolated from a Gaussian smearing of 0.2 eV. Each energy had a search for lower electronic states. rev-vdW-DF2's also tested for a magnet, and the other methods have spin only where it found one. In a bond or a structure the slab's atoms are marked (s) and the layer's (l), and z is from the slab's highest atom under the layer alone. Atoms count as bonded within 1.22 times the sum of their covalent radii plus 0.1 Å, and hollows of different stacking aren't told apart. Wavenumbers are with the slab held still, so by the reduced mass the stretch of a bond to one of its atoms is too low, by up to about half where that atom is much the lighter. The layer is held still too, so the stretch of a heavy atom's bond to one of its light atoms can be several times too low. The layer's copies are spectators, and whatever the equation names is added to them. Every structure has that same count, which stay whole on the slab but are arranged anew, and its energy is taken against the layer alone, as its own search arranged it, which needn't be the lowest way. What is added can squeeze the spectators into the rest of a small cell, which can cost more than on a wide face at this coverage. Only a metal atom that is added, bare or in a complex, may bond to spectators, and not if one of its ligands is their like. Any other bond to one counts as another species, and so as another step. Whether such a layer would form, or last at a process's temperature, isn't tested here. Each reactant and product is at its lowest found, in a cell of its own with the whole layer. But Mo((CH3)3CN)2(N(CH3)2)2* was sought by landing the free molecule, so a lower form may lie behind a barrier. A path may pass through such a form, and the values still count from the given one.", "the_layer_alone_in_rev-vdW-DF2": {"copies_by_their_bonds": {"N to 2 Mo": 3}}, "search": "The learned potential PET-MAD began 18 scans and 40 guesses with the bonds half made, tried tops in 64 further arrangements of the spectators, and refined the lowest. DFT tried 3 of its lowest paths, and a lower one may exist. Moves between sites, of the spectators too, are taken to be faster than the step.", "known_errors": ["Against 15 barriers of small molecules on Ru, Rh, Ir and NiAl, derived from measurements (three are those of functionals that match molecular beams, one of them RPBE), the mean absolute error was 0.41 eV (46% of the mean size) in rev-vdW-DF2, 0.50 (55%) in r²SCAN+rVV10, 0.35 (39%) in optB88-vdW and 0.16 (18%) in RPBE. On average rev-vdW-DF2 put the 7 from the gas 0.56 eV (77%) too low, the 5 splittings on the surface 0.29 eV (31%) too low and the 3 recombinations 0.28 eV (22%) too high. In rev-vdW-DF2, 29 differences between them of over 0.2 eV (0.87 on average) were 58% off, and 86% had the right sign. So rev-vdW-DF2 missed our pass mark (0.2 eV and 25%, with differences under 50% off and 85% right in sign). RPBE met it. Trends between faces are barely tested. No measured case had a halogen, a precursor or a large ligand, or was on Mo or a silicide.", "In all 26 whole reactions that were checked against tabulated enthalpies (of metal halides, carbonyls and RuO₄), all four methods put the way from the gaseous precursor to the film too far uphill, by a mean 1.6 to 1.9 eV a molecule (47% to 57% of the mean size). Their spread doesn't show this error, and how it's shared among the steps is unknown.", "That check is of clean faces. Among spectators only two values were checked, water's binding among O on Ru and CO's barrier to burning among O on Rh (with 0.44 of a layer, against the measured 0.5), and the mean absolute error was 0.18 eV (20% of the mean size) in rev-vdW-DF2, 0.33 (37%) in r²SCAN+rVV10, 0.18 (21%) in optB88-vdW and 0.27 (30%) in RPBE. These are too few for a pass.", "A lower arrangement may exist. A fragment that is no step's reactant has seldom had such a start.", "Of 161 random states and tops on covered faces, a search twice as long from another seed found one lower by over 0.1 eV for 29 (18%), by 1.12 eV at most, and only a higher one for 25. It found one for 1 of the 2 that had none.", "In 14 random cases with no spin in the narrower cells, VASP's r²SCAN+rVV10 gave the saddles' heights over their two ends within 0.008 eV of this program's on average (1.0% of their mean size), and 0.04 eV at worst."], "outcome": "The top is a saddle that was converged on DFT's forces, with a negative curvature along its mode. DFT relaxations from its two sides gave the structures before and after it. Those could stop at 0.05 eV/Å, so either may be a shelf and no true minimum.", "top_above_the_reactants_eV": {"covered": {"rev-vdW-DF2": 0.51, "r²SCAN+rVV10": 0.56, "optB88-vdW": 0.59, "RPBE": 0.64, "range": "0.13 eV, 23% of their mean size (0.08 eV without RPBE)"}, "clean": {"rev-vdW-DF2": 0.76, "r²SCAN+rVV10": 0.8, "optB88-vdW": 0.86, "RPBE": 0.95}}, "top_above_the_free_molecule_eV": {"covered": {"rev-vdW-DF2": -3.56, "r²SCAN+rVV10": -4.08, "optB88-vdW": -3.66, "RPBE": 1.13, "range": "5.21 eV, 168% of their mean size (0.52 eV without RPBE)", "signs": "differ, but only by RPBE's"}, "clean": {"rev-vdW-DF2": -3.92, "r²SCAN+rVV10": -4.48, "optB88-vdW": -3.82, "RPBE": 0.51}}, "rise_of_the_top_from_the_clean_face_eV": {"rev-vdW-DF2": 0.36, "r²SCAN+rVV10": 0.39, "optB88-vdW": 0.17, "RPBE": 0.62, "range": "0.45 eV, 117% of their mean size (0.22 eV without RPBE)", "signs": "agree"}, "entrance": "PET-MAD pressed the molecule through the layer onto the slab and lifted it off in several ways, and DFT relaxed only the highest point of the lowest one or two, with the height of its centre held and springs that keep its bonds from stretching far, which can raise it. A point whose layer then moved by over 0.8 Å is passed over, so the easiest way in may be lower. It lay 3.9 Å from the slab, and at -0.38 eV against the free molecule in rev-vdW-DF2. So no clear barrier over the gas was seen, but the potential may hide one further in. The layer moved by up to 0.3 Å in that relaxation, so a point further in may lie higher.", "rates": {"about": "By transition-state theory, at kT/h over the highest in free energy of the top and the two sides, with no tunnelling, diffusion or count of equivalent paths. Where two fragments meet, a constant is per site, and is to be multiplied by both coverages. The adsorbate's atoms vibrate harmonically on a rigid slab, with imaginary modes and those under 50 cm⁻¹ raised to that, which understates the entropy of what is loosely bound. They leave out the layer's own vibrations and the entropy of its arrangements. The products apart have no energy here, so no rise to them is counted.", "°C": [200, 300, 400], "forward": {"rev-vdW-DF2_zero_point_change_to_the_top_eV": -0.17, "rev-vdW-DF2_prefactor_over_the_top_at_300_°C_per_s": "5.0e+12", "log10_rate_constant_per_s": {"rev-vdW-DF2": [9.0, 9.7, 10.2], "r²SCAN+rVV10": [8.5, 9.2, 9.8], "optB88-vdW": [8.2, 9.0, 9.6], "RPBE": [7.6, 8.5, 9.2], "range": [1.4, 1.2, 1.0], "range_without_RPBE": [0.8, 0.7, 0.6]}}, "from_the_gas": {"about": "Of an ideal gas that is trapped at every collision, and then either leaves or takes this step, on 15 sites a nm². It assumes a free way to where the path begins, which may be a ready hole in the layer, so the real chance may be orders of magnitude lower.", "collisions_per_site_and_s_at_10_Pa": [4500.0, 4100.0, 3700.0], "log10_chance_per_collision_if_the_way_in_is_free": {"rev-vdW-DF2": [0.0, 0.0, 0.0], "r²SCAN+rVV10": [0.0, 0.0, 0.0], "optB88-vdW": [0.0, 0.0, 0.0], "RPBE": [-21.7, -19.9, -18.6], "range": [21.7, 19.9, 18.6], "range_without_RPBE": [0.0, 0.0, 0.0]}}}, "in_rev-vdW-DF2": {"apart": {"Mo((CH3)3CN)2(N(CH3)2)2*": "Mo to 4 Mo; H to 1 Mo; N to 1 Mo (×3)"}, "along_the_path": {"before": {"eV_against_the_top_on_the_structures_mesh": -0.51, "parting_C2–H5_Å": 1.13, "bonded": "Mo to 4 Mo; H to 1 Mo; N to 1 Mo (×3)"}, "top": {"eV_against_the_top_on_the_structures_mesh": 0.0, "parting_C2–H5_Å": 1.55, "bonded": "Mo to 4 Mo; C to 1 Mo; H to 2 Mo; N to 1 Mo (×3)"}, "after": {"eV_against_the_top_on_the_structures_mesh": -0.77, "parting_C2–H5_Å": 2.81, "bonded": "Mo to 4 Mo; C to 2 Mo; H to 1 Mo; H to 3 Mo; N to 1 Mo (×3)"}}, "at_the_top": {"bonds_to_the_slab_Å": {"Mo1–Mo(s)": [2.65, 2.8, 2.85, 3.19], "C2–Mo(s)": [2.35], "H5–Mo(s)": [1.85, 2.17], "N15–Mo(s)": [1.98], "N29–Mo(s)": [1.99], "N43–Mo(s)": [2.17]}, "own_bonds_Å": {"C2–C6": 1.53, "C6–C7": 1.53, "C6–C11": 1.54, "Mo1–N15": 2.03, "C6–N15": 1.48, "C16–C20": 1.54, "C20–C21": 1.54, "C20–C25": 1.53, "Mo1–N29": 1.98, "C20–N29": 1.48, "Mo1–N34": 2.02, "C30–N34": 1.44, "N34–C35": 1.45, "Mo1–N43": 2.39, "C39–N43": 1.46, "N43–C44": 1.47}, "bader_charge_e": -1.73, "bader_charges_e": {"Mo1": 1.34, "C2": -0.23, "C6": 0.37, "C7": 0.02, "C11": 0.03, "N15": -1.12, "C16": 0.01, "C20": 0.36, "C21": -0.05, "C25": 0.0, "N29": -1.12, "C30": 0.34, "N34": -1.07, "C35": 0.34, "C39": 0.31, "N43": -1.08, "C44": 0.31}, "work_function_eV": {"the_layer_alone": 3.85, "with_it": 3.26}, "wavenumbers_cm-1": "1091i 69 74 83 102 104 112 120 127 131 137 148 174 193 197 207 211 222 229 232 238 248 250 265 274 279 283 285 289 295 300 319 326 349 352 376 378 395 400 411 418 482 492 497 511 518 525 561 593 608 710 774 800 877 888 889 903 908 916 937 943 945 960 978 1001 1004 1005 1033 1048 1051 1060 1101 1104 1109 1126 1136 1148 1158 1174 1178 1184 1188 1220 1285 1322 1327 1338 1345 1348 1361 1370 1376 1387 1390 1394 1397 1402 1408 1411 1418 1422 1422 1425 1430 1433 1436 1440 1442 1447 1456 1462 1559 2667 2701 2799 2816 2822 2832 2844 2854 2861 2866 2875 2919 2933 2937 2942 2942 2945 2958 2965 2977 2992 3002 3003 3005 3014 3023 3026 3043 3064", "to_the_nearest_spectators_Å": ["H40–H(l) 2.01", "H10–H(l) 2.03", "H32–H(l) 2.23"], "structure_Å": "Mo1 0.00 0.00 2.17; C2 -2.78 3.31 2.34; H3 -1.83 3.88 2.23; H4 -3.47 3.93 2.93; H5 -3.86 2.87 1.32; C6 -2.48 1.98 3.05; C7 -3.79 1.27 3.42; H8 -4.36 0.98 2.52; H9 -3.60 0.37 4.02; H10 -4.41 1.95 4.02; C11 -1.77 2.32 4.38; H12 -2.45 2.90 5.01; H13 -0.87 2.92 4.21; H14 -1.49 1.41 4.93; N15 -1.67 1.14 2.15; C16 -1.49 -1.75 4.48; H17 -1.59 -0.65 4.47; H18 -0.47 -2.00 4.79; H19 -2.18 -2.15 5.24; C20 -1.80 -2.34 3.10; C21 -3.27 -2.05 2.73; H22 -3.38 -1.00 2.42; H23 -3.58 -2.74 1.90; H24 -3.97 -2.25 3.55; C25 -1.62 -3.86 3.19; H26 -1.73 -4.34 2.19; H27 -2.37 -4.30 3.86; H28 -0.62 -4.14 3.57; N29 -0.95 -1.73 2.05; C30 1.45 2.46 3.45; H31 1.16 3.07 4.33; H32 2.57 2.46 3.41; H33 1.08 2.95 2.54; N34 0.96 1.11 3.56; C35 1.27 0.56 4.86; H36 2.34 0.73 5.13; H37 0.66 1.05 5.65; H38 1.07 -0.52 4.91; C39 1.83 -2.64 2.99; H40 2.73 -3.26 2.82; H41 1.74 -2.46 4.08; H42 0.95 -3.19 2.64; N43 1.94 -1.38 2.25; C44 3.18 -0.74 2.71; H45 3.26 -0.74 3.81; H46 3.25 0.30 2.36; H47 4.09 -1.30 2.35; Mo(s) -0.90 -1.69 0.07; Mo(s) -1.70 0.99 0.18; Mo(s) 1.85 -1.55 0.09; Mo(s) 0.96 0.95 -0.11; Mo(s) -2.74 3.52 0.00; Mo(s) -5.47 3.47 -0.01; H(l) 4.05 -4.61 3.49; H(l) -6.32 2.34 3.44; H(l) 3.24 4.18 2.16"}}, "notes": ["In RPBE the reactant lies above the free molecule at this structure, so barriers and rates from that state mean little there."], "run_times": ["a search for a fragment's layers with the learned potential PET-MAD (217 atoms): 5,768 s on 16 vCPUs (AMD EPYC).", "anneals by molecular dynamics, and relaxations with a learned potential, and not DFT (127 atoms): 140 s on one shared H100.", "relaxations with a learned potential, and not DFT (127 atoms): 2 s on one shared H100.", "rev-vdW-DF2 relaxation of a slab in our DFT code, 4 runs (127 atoms): 183 to 674 s each on 16 vCPUs (AMD EPYC, Intel Xeon).", "rev-vdW-DF2 single point on a slab in our DFT code, with a search for lower electronic states, 2 runs (127 atoms): 65 to 1,204 s each on 16 vCPUs (AMD EPYC, Intel Xeon).", "a search for a fragment's poses with the learned potential PET-MAD (147 atoms): 1,526 s on 16 vCPUs (AMD EPYC).", "a search for a step's saddles with the learned potential PET-MAD, 2 runs (147 to 174 atoms): 1,020 to 3,645 s each on 16 vCPUs (AMD EPYC, Intel Xeon).", "a search for a fragment's poses among spectators with the learned potential PET-MAD (174 atoms): 1,993 s on 16 vCPUs (Intel Xeon).", "rev-vdW-DF2 search for a saddle and its ends in our DFT code, with the learned potential PET-MAD choosing the steps (174 atoms): 1,975 s on 16 vCPUs (AMD EPYC).", "r²SCAN+rVV10 single point on a slab in our DFT code, with a search for lower electronic states, 2 runs (127 to 174 atoms): 257 to 1,130 s each on 16 vCPUs (AMD EPYC, Intel Xeon).", "optB88-vdW single point on a slab in our DFT code, with a search for lower electronic states, 2 runs (127 to 174 atoms): 238 to 331 s each on 16 vCPUs (Intel Xeon).", "RPBE single point on a slab in our DFT code, with a search for lower electronic states, 2 runs (127 to 174 atoms): 165 to 202 s each on 16 vCPUs (Intel Xeon).", "a run of our DFT code that needed more memory (174 atoms): 401 s on 16 vCPUs (AMD EPYC).", "rev-vdW-DF2 single point on a slab in our DFT code, with a search for lower electronic states (174 atoms): 508 s on 32 vCPUs (Intel Xeon).", "rev-vdW-DF2 force constants of an adsorbate by finite differences in our DFT code, 8 runs (174 atoms): 1,538 to 5,353 s each on 16 vCPUs (AMD EPYC, Intel Xeon)."]}